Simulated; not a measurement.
{"formula": "YSeF", "space_group": "Cmcm", "property": "Bader charges", "method": {"name": "r²SCAN, with Bader's analysis of the density", "program": "our DFT code", "known_error": "In our tests on over 100 crystals, our DFT code's and VASP's mean charges of an element differed by 0.01 e in the median, and by about 0.3 e at most, in perchlorates, where our DFT code's match a calculation with all the electrons."}, "notes": ["A Bader charge is not an oxidation state: in a salt it's usually smaller, and in an alloy it also counts how the atoms share the space.", "Our own script averages the atoms' charges, and gives any maximum of the density on a bond between two like atoms of a non-metal or metalloid to those atoms.", "The remaining notes are on the crystal's structure and ground state.", "The gap in r²SCAN is typically 20 to 30% too narrow, by our tests."], "structure": {"cell": {"a": 5.604, "b": 11.467, "c": 4.092}, "sites": [["Y", "4c", 0, 0.1457, 0.25], ["Se", "4c", 0, 0.6685, 0.25], ["F", "4c", 0, 0.9425, 0.25]], "relaxed_in": "r²SCAN", "starting_structure": "a calculated one from the Materials Project"}, "values": {"mean_charges_e": {"Y": 2.16, "Se": -1.32, "F": -0.83}, "mean_basin_volumes_Å3": {"Y": 13.9, "Se": 37.8, "F": 14.0}}, "ground_state": {"method": "r²SCAN", "program": "our DFT code", "energy_above_hull_meV_per_atom": 12, "magnetic_order": "none"}, "notes_on_the_results": {"notes": ["The remaining notes are on the crystal's structure and ground state.", "The crystal's relaxation began in space group Pnma with 12 atoms in the primitive cell, and ended within 0.03 Å of the higher symmetry of space group Cmcm."]}, "run_times": {"this_property": ["Our DFT code, r²SCAN single point with Bader charges (6 atoms, 280 k-points): 8 s on 4 vCPUs (AMD EPYC)."]}}